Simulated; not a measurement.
{"material": "amorphous Si₃₈Al₂₇Ca₁₉B₁₆ oxynitride with 38% N", "nominal_atomic_percent": {"Al": 11.54, "B": 6.84, "Ca": 8.12, "N": 21.76, "O": 35.51, "Si": 16.24}, "how_its_cells_were_made": "The learned potential PET-MAD-S 1.6 cooled 6 melts of about 100 atoms (starting temperature 4000 to 4400 K) at 110 to 120 K/ps, with its pressure corrected to DFT's, to 45% of their starting temperature, and then to 300 K in a few ps. VASP, in r²SCAN+rVV10 without spin, then relaxed each glass's atoms and volume at 0 K. Springs kept the hot anions from pairing. So fast a quench leaves more disorder than a real glass has, and the composition may really crystallise or unmix.", "caution": "Some of these results are doubtful; see the notes after them.", "cells": 6, "density": {"method": "The volume that VASP's r²SCAN+rVV10 gave after the learned potential's quench.", "known_error": "It was 4% from the measured density (root mean square) in 45 oxide glasses and dense films.", "g_per_cm3": 2.73}, "thermal_conductivity": {"method": "Calculated by the harmonic theory of Allen and Feldman, in r²SCAN+rVV10 without spin, by our plane-wave PAW DFT code. That relaxed each cell's atoms again at its volume, to 0.003 eV/Å, and found its force constants by perturbation theory, at 500 eV and Γ. They were interpolated to 4×4×4 wavevectors, with the long-ranged forces of the Born charges. A mode's diffusivity sums its couplings to the others by the heat flux, and we gave that sum's delta function a Gaussian's standard deviation of 1.5 to 1.6 meV, which is four spacings of the lower half of the modes. The modes have Bose–Einstein statistics, and the structure is frozen at every temperature. Anharmonicity, the long free paths of sound waves, any electrons' heat and a film's interfaces are left out.", "known_error": "It usually reads low, and it failed its check on films. For about 55 bulk oxide glasses at room temperature, it gave a median 0.8 of the measured value, and 0.65 to 1.1 for eight in ten. About a quarter of those were measured as diffusivities, which we multiplied by our own heat capacities. For 19 oxide and nitride films the median was 0.8 too, but that range was 0.5 to 1.6, and it predicted the changes between one laboratory's films no better than assuming none. In–Zn and In–Ga–Zn oxides read 0.45 to 0.75, and no oxide of Hf or Zr could be checked. Other temperatures are nearly unchecked, and the cold values can be much lower still, as Si₃N₄'s was at 100 K.", "numerical_tests": "In tests on three to fourteen oxide cells each, other k-points, a higher cutoff or HSE06 moved the value at 300 K by under 2%. Twice the atoms moved Al₂O₃'s by 2%, and SiO₂'s by −1 ± 8%. VASP's force constants, with our own sum, agreed within 3% in two cells.", "at_300_k_w_per_m_k": 0.976, "its_standard_error_over_the_cells": 0.02, "by_cell_at_300_k_w_per_m_k": {"1": 0.979, "2": 1.04, "3": 0.971, "4": 0.942, "5": 0.937, "6": 0.98}, "thermal_diffusivity_at_300_k_mm2_per_s": 0.476, "by_temperature_w_per_m_k": {"100 K": 0.447, "150 K": 0.651, "200 K": 0.796, "250 K": 0.9, "300 K": 0.976, "400 K": 1.08, "500 K": 1.14, "600 K": 1.17}}, "minimum_thermal_conductivity": {"method": "Cahill and Pohl's formula, for comparison, with the speeds of sound from Voigt's averages of VASP's r²SCAN+rVV10 elastic constants. For those a learned potential proposed how the ions follow a strain.", "known_error": "For about 75 oxides and nitrides, the value at 300 K was a median 1.0 times the measured one, and 0.7 to 1.6 for eight in ten. Such cells' Young's moduli average about a fifth under the measured ones, so the speeds are probably a tenth low.", "longitudinal_and_transverse_speeds_km_per_s": [6.96, 4.0], "at_300_k_w_per_m_k": 1.3, "at_high_temperature_w_per_m_k": 1.6}, "thermodynamics": {"method": "Our harmonic sums over the same r²SCAN+rVV10 modes of our DFT code, at constant volume.", "known_error": "They weren't checked against measurements. They leave out anharmonicity, expansion, the glass transition and the configurational entropy.", "heat_capacity_j_per_g_k": {"100 K": 0.253, "150 K": 0.411, "200 K": 0.545, "250 K": 0.658, "300 K": 0.75, "400 K": 0.886, "500 K": 0.976, "600 K": 1.04}, "vibrational_entropy_at_300_k_j_per_k_and_mole_of_atoms": 13.8, "zero_point_energy_mev_per_atom": 99.9}, "vibrations": {"method": "Our sums over the same harmonic r²SCAN+rVV10 modes and Allen–Feldman diffusivities of our DFT code, with the cells pooled. A participation ratio is 1 where all atoms share a mode's energy equally.", "known_error": "They weren't checked against measurements. In four cells of various glasses, VASP's wavenumbers agreed within about 5 cm⁻¹ (root mean square). So small a cell describes the lowest band poorly, and overstates a localised mode's participation ratio.", "columns": ["per cent of the modes", "their mean diffusivity in mm²/s", "per cent of the conductivity at 300 K", "their mean participation ratio at Γ", "per cent of the infrared intensity at Γ, by the Born charges of every cell"], "by_wavenumber_per_cm": {"0 to 100": [4.1, 0.931, 12.9, 0.27, 0.4], "100 to 200": [12.6, 0.643, 26.5, 0.35, 2.0], "200 to 300": [13.8, 0.56, 23.5, 0.43, 3.4], "300 to 400": [12.4, 0.462, 15.7, 0.46, 5.1], "400 to 500": [10.7, 0.368, 9.4, 0.42, 7.2], "500 to 600": [8.3, 0.296, 4.9, 0.36, 6.0], "600 to 700": [8.2, 0.247, 3.3, 0.29, 8.0], "700 to 800": [6.8, 0.159, 1.4, 0.22, 9.4], "800 to 900": [5.9, 0.149, 0.9, 0.17, 13.9], "900 to 1000": [6.2, 0.171, 0.8, 0.14, 15.5], "1000 to 1100": [4.8, 0.181, 0.5, 0.11, 9.7], "1100 to 1200": [2.9, 0.133, 0.2, 0.07, 6.0], "1200 to 1300": [1.3, 0.079, 0.0, 0.05, 3.7], "1300 to 1400": [1.2, 0.089, 0.0, 0.03, 4.5], "1400 to 1500": [0.3, 0.044, 0.0, 0.03, 1.2], "1500 to 1600": [0.1, 0.064, 0.0, 0.02, 0.3], "1700 to 1800": [0.1, 0.064, 0.0, 0.02, 0.8], "1800 to 1900": [0.2, 0.044, 0.0, 0.02, 1.6], "1900 to 2000": [0.2, 0.028, 0.0, 0.02, 1.5]}}, "dielectric_response": {"method": "Perturbation theory in r²SCAN+rVV10 by our DFT code, on a shifted 2×2×2 mesh, with the ions' part from the harmonic modes at Γ. One soft mode can dominate that part in a cell, so these are medians over every cell.", "known_error": "These weren't themselves checked against measurements. In 356 oxide cells both constants were a median 2% above those of a method in VASP, whose static constant erred by about 25% against measured oxides. That one was 1.6 to 1.8 times too high for five of nine films with much La or Zr, and only 0.4 to 0.6 of the four highest measured constants, those of Nb₂O₅, SrTa₂O₆, LaLuO₃ and a bismuth borate.", "electronic_dielectric_constant": 3.06, "static_dielectric_constant": 8.11, "mean_born_charges_e": {"Al": 2.68, "B": 1.9, "Ca": 2.38, "N": -2.17, "O": -1.87, "Si": 3.12}}, "notes_on_the_results": {"caution": ["In these cells, as last relaxed in r²SCAN+rVV10 by our DFT code, boron has only two neighbours within 2 Å at 10 of 41 sites. The learned potential's fast quench often leaves such atoms, which a real glass needn't have. In r²SCAN+rVV10, cells with them typically have a harmonic mode at 1,800 to 2,100 cm⁻¹, which cells without them lack."]}, "run_times": ["r²SCAN+rVV10 relaxation, perturbation theory with a field and Allen–Feldman sums in our DFT code, 6 runs (96 to 103 atoms): 352 to 409 s each on 16 vCPUs (AMD EPYC, Intel Xeon)."]}